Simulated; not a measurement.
{"material": "amorphous SiO₂/largely crystalline HfO₂ with an oxide layer of 50% Ce and 50% Gd", "family": "dipole layers between amorphous silica and largely crystalline hafnia", "design": {"dopant": "Ce", "codopant": "Gd", "share": 50}, "added_cations_1e14_per_cm2": {"Ce": 3.63, "Gd": 3.63}, "method": "Learned potentials made this structure. NEP89 quenched the two films, and PET-MAD relaxed them, and then, with every mass set to 25 u, melted the middle of the stack at 5000 K, held it at 3200 K for 4.5 ps, cooled it to 1400 K in 9 ps and then to 100 K, and relaxed it. r²SCAN in VASP at 420 eV (PAW, Γ point, dipole correction) then relaxed it for up to 12 steps, towards 0.12 eV/Å. Atoms tagged 0 stayed where the potentials put them, and those tagged 2 moved as one body. A threshold shift is the vacuum step of a blank, which is the same stack with a layer of HfO₂, less this stack's. The learned potential is poor for open 4f shells, so it melted Y in place of Gd, and only the DFT relaxation tells the two apart. There Gd is trivalent, with its 4f electrons held in the core, so their levels are left out of the gap. Our DFT code has no PAW file of Eu, Gd or Yb with 4f in the core, so VASP calculated these cells. The undoped ones are our DFT code's.", "check_against_measurements": "This method missed its check: for six elements, differences between mean shifts were 0.32 V off, where 0.25 was allowed and predicting no change gives 0.44. That supports a large change's direction, and not its size. The other quantities are unchecked. No measured shift was compared for Ce. Measured with Gd alone, in other stacks: about −0.35 V from a cap of unknown dose, though +0.11 V without the gate's silicon overlayer (Caraveo-Frescas et al., Applied Physics Letters, 2012).", "limits": "There is no silicon channel, gate metal or fixed charge, and the layer was put at the interface by hand. The potentials have no explicit long-range electrostatics. PET-MAD's energies favour large dipoles more than r²SCAN's do, so it probably exaggerates differences between layers. The slab's free faces can set its gap. The melt's height is fixed by an assumed volume for each oxide, which the added thickness mostly repeats.", "note": "This is one small glass. Its step scatters from glass to glass by 0.6 to 1.2 V, depending on the layer, so only the mean of many is a prediction. A state's shares are of its weight inside VASP's PAW spheres, and another division would give other shares.", "zero_of_the_shifts": "The blank only adds HfO₂ to HfO₂, which should shift nothing, yet its vacuum step lies 0.26 ± 0.05 V from that of the stack with no layer, for an unknown cause. So the zero of these shifts is unsure by about that much, and those from the blank were mostly more negative than the measured ones.", "threshold_shift_of_all_cells_V": {"mean": -0.372, "standard_error": 0.061, "cells": 125, "mean_from_the_stack_with_no_layer": -0.116}, "r2SCAN": {"vacuum_step_hafnia_less_silica_eV": -2.093, "slab_gap_eV": 1.172, "highest_filled_state_shares": {"O": 0.92, "Si": 0.0, "Hf": 0.0, "Ce": 0.0, "Gd": 0.08}, "lowest_empty_state_shares": {"O": 0.01, "Si": 0.0, "Hf": 0.0, "Ce": 0.99, "Gd": 0.0}, "threshold_shift_V": 0.252, "largest_force_left_eV_per_angstrom": 0.087, "dopants": {"Ce": {"effective_coordination_number": 5.7, "oxygen_bond_angstrom": 2.296, "share_of_its_oxygens_on_Si": 0.42, "share_of_its_oxygens_on_Hf": 0.53}, "Gd": {"effective_coordination_number": 4.58, "oxygen_bond_angstrom": 2.242, "share_of_its_oxygens_on_Si": 0.93, "share_of_its_oxygens_on_Hf": 0.07}}, "Si_O_Si_bridges": 37, "oxygens_on_one_Si": 22, "O_O_bonds": 0}, "structure_from_the_learned_potentials": {"cell_angstrom": [10.5, 10.5, 29.0], "elements": "O Si O Si O O Si Si O Si O Si O O O O Si O O O O Si Si O O O Si O O O O O Si O O O O Si O O O O Si O O Si Si Si O O O Si O O Si O O O O O O Si Si O O O O O Si Si Si Si O Hf O O Hf O O O Hf Hf O O O Hf O Hf O Hf O O Hf O O O O Hf O O O O O Hf Hf O O Hf Hf O O Hf Hf O Hf O O Hf O O O O O O O O Hf O Hf O Hf O O O O O O Hf O O O Hf Hf Hf Ce O O O O O Gd Gd O O O O O Ce O Ce O Gd Ce Gd O O", "tags": "0011100001111100010101111001100101010111011010111111001101100000000000111122222221121211112122221211111121212222222221211112222111221212111121111111111111111111111111", "positions_angstrom": [[10.264, 2.8, 5.294], [2.263, 7.018, 6.839], [6.484, 6.539, 12.15], [10.104, 9.301, 11.438], [3.755, 6.856, 11.08], [3.798, 2.827, 8.084], [10.419, 5.594, 7.334], [8.931, 3.667, 5.803], [3.517, 6.931, 5.836], [7.268, 5.713, 10.992], [5.16, 1.573, 9.916], [3.695, 2.157, 9.578], [10.041, 0.632, 14.192], [6.855, 2.045, 15.213], [2.628, 7.058, 8.419], [5.298, 7.05, 7.659], [6.586, 6.3, 8.252], [8.693, 9.702, 12.186], [7.691, 7.498, 8.317], [8.697, 6.344, 10.484], [1.378, 5.684, 6.655], [3.07, 2.936, 12.428], [3.942, 8.327, 15.117], [9.062, 2.588, 9.791], [0.511, 0.061, 10.94], [4.754, 1.205, 6.142], [3.985, 2.627, 6.479], [7.303, 0.203, 10.254], [7.929, 9.869, 15.673], [5.816, 10.239, 8.113], [1.142, 0.468, 5.924], [5.003, 9.437, 10.42], [9.658, 3.0, 8.364], [2.354, 7.995, 18.473], [2.437, 2.69, 5.931], [2.535, 4.392, 12.947], [10.167, 6.987, 8.111], [7.575, 0.359, 11.839], [3.222, 3.127, 10.786], [5.956, 10.195, 18.375], [7.506, 3.908, 5.017], [2.29, 8.836, 10.351], [5.789, 0.084, 9.679], [3.308, 9.922, 7.234], [10.065, 3.766, 11.974], [5.055, 7.336, 6.072], [1.65, 10.204, 9.797], [9.066, 7.369, 9.238], [6.29, 5.696, 9.702], [8.195, 1.812, 12.147], [9.638, 8.629, 10.04], [6.483, 3.606, 15.568], [1.452, 8.335, 6.331], [1.031, 9.946, 8.331], [2.51, 7.211, 10.081], [2.654, 0.932, 9.631], [5.306, 8.948, 5.849], [1.219, 6.415, 10.61], [6.335, 10.41, 12.766], [5.923, 6.235, 5.207], [10.247, 4.506, 8.516], [1.723, 9.815, 6.909], [6.281, 4.722, 5.778], [6.855, 5.044, 7.267], [4.933, 3.802, 5.85], [8.547, 2.899, 7.186], [9.44, 5.187, 6.113], [0.447, 2.175, 7.779], [0.943, 2.064, 6.21], [4.836, 10.209, 6.807], [2.434, 1.283, 16.779], [8.776, 3.102, 11.334], [4.972, 3.692, 16.194], [2.414, 1.359, 19.927], [0.756, 6.398, 23.92], [0.75, 8.84, 23.981], [9.505, 2.452, 23.559], [2.501, 6.447, 21.961], [4.251, 6.397, 23.918], [2.502, 1.2, 21.977], [2.501, 7.693, 23.55], [4.159, 9.273, 18.419], [3.397, 0.914, 15.576], [9.502, 9.172, 22.168], [7.798, 10.481, 20.319], [6.004, 2.452, 23.559], [4.527, 7.695, 19.612], [6.054, 1.185, 19.801], [7.785, 5.204, 20.331], [0.748, 3.976, 17.932], [5.999, 6.451, 21.96], [9.376, 5.16, 18.283], [0.755, 5.035, 22.443], [2.502, 3.918, 22.162], [7.753, 8.84, 23.983], [0.753, 3.597, 23.978], [7.763, 4.034, 16.538], [9.502, 7.696, 23.552], [2.771, 0.333, 18.1], [4.268, 5.239, 20.365], [9.71, 6.175, 14.122], [2.36, 8.326, 15.51], [4.191, 10.45, 20.299], [9.414, 6.55, 19.751], [4.252, 10.286, 22.459], [0.717, 0.168, 20.337], [9.505, 6.448, 21.964], [7.733, 3.802, 18.692], [7.754, 10.288, 22.462], [6.004, 3.922, 22.164], [7.754, 1.155, 23.936], [2.503, 2.45, 23.559], [0.752, 10.287, 22.46], [9.506, 3.918, 22.16], [7.756, 5.034, 22.441], [0.756, 1.153, 23.936], [4.251, 8.838, 23.98], [9.443, 1.187, 19.778], [4.254, 1.152, 23.935], [6.167, 2.522, 18.256], [0.642, 5.932, 16.683], [10.453, 8.897, 15.641], [0.954, 0.898, 16.282], [6.004, 9.176, 22.172], [7.756, 3.597, 23.974], [6.003, 1.204, 21.977], [6.002, 7.694, 23.55], [2.51, 2.804, 17.326], [0.975, 7.823, 16.994], [1.02, 2.734, 19.578], [4.252, 5.034, 22.442], [2.502, 9.173, 22.168], [7.575, 7.591, 19.416], [9.504, 1.199, 21.978], [0.778, 5.726, 20.191], [7.751, 6.4, 23.914], [5.985, 5.106, 18.39], [2.688, 6.417, 19.776], [2.658, 5.035, 18.336], [7.778, 2.45, 20.175], [4.252, 3.595, 23.975], [4.392, 3.776, 18.132], [9.283, 5.396, 15.901], [6.016, 6.397, 19.893], [8.924, 8.397, 14.359], [6.6, 4.642, 14.359], [9.424, 2.618, 18.227], [10.387, 3.571, 16.095], [10.027, 7.957, 18.476], [2.377, 1.547, 12.94], [4.9, 5.173, 13.23], [5.12, 1.081, 14.194], [7.527, 4.176, 11.397], [4.466, 7.048, 14.264], [4.022, 9.499, 13.931], [4.694, 8.644, 16.538], [4.601, 2.89, 13.047], [1.48, 10.414, 14.154], [0.294, 8.556, 12.715], [7.901, 9.002, 17.683], [9.154, 0.186, 17.972], [0.658, 5.497, 12.41], [9.231, 1.498, 16.021], [4.96, 8.327, 12.139], [8.336, 7.186, 16.216], [4.126, 2.46, 19.672]]}, "structure_after_r2SCAN": {"cell_angstrom": [10.5, 10.5, 29.0], "elements": "O Si O Si O O Si Si O Si O Si O O O O Si O O O O Si Si O O O Si O O O O O Si O O O O Si O O O O Si O O Si Si Si O O O Si O O Si O O O O O O Si Si O O O O O Si Si Si Si O Hf O O Hf O O O Hf Hf O O O Hf O Hf O Hf O O Hf O O O O Hf O O O O O Hf Hf O O Hf Hf O O Hf Hf O Hf O O Hf O O O O O O O O Hf O Hf O Hf O O O O O O Hf O O O Hf Hf Hf Ce O O O O O Gd Gd O O O O O Ce O Ce O Gd Ce Gd O O", "tags": "0011100001111100010101111001100101010111011010111111001101100000000000111122222221121211112122221211111121212222222221211112222111221212111121111111111111111111111111", "positions_angstrom": [[10.264, 2.8, 5.294], [2.263, 7.018, 6.839], [6.546, 6.659, 12.104], [10.158, 9.313, 11.372], [3.768, 6.776, 11.046], [3.798, 2.827, 8.084], [10.419, 5.594, 7.334], [8.931, 3.667, 5.803], [3.517, 6.931, 5.836], [7.304, 5.765, 10.986], [5.217, 1.678, 9.901], [3.714, 2.182, 9.562], [10.012, 0.734, 14.013], [6.964, 2.177, 15.009], [2.628, 7.058, 8.419], [5.298, 7.05, 7.659], [6.586, 6.3, 8.252], [8.767, 9.761, 12.111], [7.691, 7.498, 8.317], [8.739, 6.365, 10.474], [1.378, 5.684, 6.655], [3.027, 2.955, 12.356], [3.882, 8.396, 14.963], [9.055, 2.599, 9.798], [0.587, 0.066, 10.916], [4.754, 1.205, 6.142], [3.985, 2.627, 6.479], [7.304, 0.187, 10.212], [7.863, 9.985, 15.532], [5.816, 10.239, 8.113], [1.142, 0.468, 5.924], [4.9, 9.606, 10.403], [9.658, 3.0, 8.364], [2.386, 8.1, 18.272], [2.437, 2.69, 5.931], [2.495, 4.395, 12.909], [10.167, 6.987, 8.111], [7.599, 0.352, 11.784], [3.175, 3.169, 10.726], [5.989, 10.272, 18.126], [7.506, 3.908, 5.017], [2.334, 8.815, 10.351], [5.783, 0.17, 9.647], [3.308, 9.922, 7.234], [10.025, 3.734, 12.021], [5.055, 7.336, 6.072], [1.72, 10.192, 9.77], [9.074, 7.388, 9.215], [6.304, 5.718, 9.712], [8.092, 1.842, 12.119], [9.642, 8.664, 9.994], [6.517, 3.724, 15.35], [1.452, 8.335, 6.331], [1.031, 9.946, 8.331], [2.518, 7.184, 10.06], [2.737, 0.905, 9.626], [5.306, 8.948, 5.849], [1.197, 6.436, 10.573], [6.415, 10.304, 12.735], [5.923, 6.235, 5.207], [10.247, 4.506, 8.516], [1.723, 9.815, 6.909], [6.281, 4.722, 5.778], [6.855, 5.044, 7.267], [4.933, 3.802, 5.85], [8.547, 2.899, 7.186], [9.44, 5.187, 6.113], [0.447, 2.175, 7.779], [0.943, 2.064, 6.21], [4.836, 10.209, 6.807], [2.459, 1.371, 16.567], [8.738, 3.117, 11.326], [5.011, 3.72, 15.999], [2.455, 1.471, 19.648], [0.826, 6.465, 23.615], [0.821, 8.907, 23.676], [9.575, 2.519, 23.254], [2.571, 6.514, 21.656], [4.321, 6.464, 23.613], [2.572, 1.267, 21.672], [2.572, 7.76, 23.245], [4.179, 9.359, 18.215], [3.445, 0.995, 15.395], [9.572, 9.239, 21.863], [7.885, 10.55, 20.002], [6.074, 2.519, 23.254], [4.584, 7.745, 19.326], [6.123, 1.259, 19.526], [7.833, 5.274, 20.061], [0.809, 4.131, 17.745], [6.069, 6.518, 21.655], [9.387, 5.282, 18.042], [0.825, 5.102, 22.138], [2.572, 3.985, 21.857], [7.823, 8.907, 23.678], [0.823, 3.664, 23.672], [7.799, 4.164, 16.315], [9.572, 7.763, 23.246], [2.768, 0.386, 17.867], [4.333, 5.297, 20.068], [9.628, 6.314, 14.008], [2.299, 8.471, 15.348], [4.245, 10.519, 20.025], [9.45, 6.64, 19.512], [4.323, 10.353, 22.154], [0.794, 0.254, 20.056], [9.575, 6.515, 21.659], [7.784, 3.883, 18.456], [7.824, 10.355, 22.156], [6.074, 3.989, 21.859], [7.824, 1.222, 23.631], [2.573, 2.517, 23.254], [0.823, 10.354, 22.155], [9.576, 3.985, 21.855], [7.826, 5.101, 22.136], [0.826, 1.22, 23.631], [4.321, 8.905, 23.674], [9.547, 1.327, 19.509], [4.324, 1.219, 23.63], [6.234, 2.604, 18.023], [0.666, 6.117, 16.542], [10.381, 9.052, 15.529], [0.983, 1.039, 16.027], [6.074, 9.243, 21.867], [7.826, 3.664, 23.669], [6.073, 1.271, 21.672], [6.072, 7.761, 23.245], [2.534, 2.861, 17.194], [0.953, 8.001, 16.845], [1.019, 2.818, 19.38], [4.322, 5.101, 22.137], [2.572, 9.24, 21.863], [7.627, 7.657, 19.193], [9.574, 1.266, 21.673], [0.837, 5.758, 19.853], [7.821, 6.466, 23.609], [6.045, 5.178, 18.125], [2.756, 6.493, 19.491], [2.741, 5.134, 18.051], [7.846, 2.521, 19.922], [4.322, 3.662, 23.67], [4.452, 3.866, 17.924], [9.303, 5.532, 15.793], [6.074, 6.47, 19.612], [8.839, 8.486, 14.238], [6.558, 4.764, 14.152], [9.488, 2.775, 17.997], [10.458, 3.755, 15.917], [10.064, 8.111, 18.35], [2.3, 1.58, 12.819], [4.796, 5.242, 13.016], [5.214, 1.12, 14.089], [7.527, 4.225, 11.391], [4.35, 7.073, 14.163], [3.979, 9.553, 13.772], [4.668, 8.732, 16.349], [4.564, 2.892, 12.945], [1.472, 10.451, 13.976], [0.321, 8.577, 12.667], [7.976, 9.171, 17.568], [9.27, 0.354, 17.721], [0.613, 5.52, 12.38], [9.263, 1.635, 15.784], [4.968, 8.371, 12.034], [8.353, 7.312, 16.123], [4.197, 2.523, 19.429]]}, "run_times": ["melt and quench of 2 cells with the learned potential PET-MAD, 64 runs (166 atoms): 2,301 to 6,951 s each on 4 vCPUs (AMD EPYC, Intel Xeon).", "r²SCAN relaxation in VASP, 128 runs (166 atoms): 1,410 to 22,341 s each on 16 vCPUs (AMD EPYC, Intel Xeon).", "HSE06 single point in VASP, 4 runs (166 atoms): 1,555 to 2,785 s each on 16 vCPUs (AMD EPYC, Intel Xeon)."]}